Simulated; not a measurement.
{"formula": "Ti3Sn5S12", "space_group": "Pm", "property": "surface energy and band edges", "of": {"face": "(0 0 1)", "terminations": ["S, with Sn at 0.53 Å beneath it as cut", "S, with Sn at 0.60 Å and S at 1.48 Å beneath it as cut"]}, "method": {"name": "r²SCAN+rVV10 on a slab, with HSE06 for the band edges that are marked so", "program": "dft", "known_error": "In our tests on ten faces, ionisation energies were on average 0.4 eV off in HSE06 and 0.8 in r²SCAN, and up to 1.1 and 1.7 too low (MgO), and seven faces' affinities 0.3 and 0.4 eV off on average, and up to 0.9 and 1.2; the surface energy is untested."}, "notes": ["Layers, chains or molecules can stay where the learned potential left them, with forces under the limit, so the outer atoms' moves are unsure.", "The cut breaks 3.1 Sn–S (2.95 Å) bonds per nm², besides 3.1 Sn–S (3.00 Å) contacts, for the two new faces together.", "The slab's two sides differ, so its energy and stress are their means, and any pair of numbers is in the order of the terminations.", "The slab is bare and stoichiometric. A learned potential (PET-OMat) chose its cut and starting positions, from which r²SCAN+rVV10 relaxed it, with its middle held. A reconstruction may have been missed.", "The values leave out spin–orbit coupling."], "caution": "Some of these results are doubtful; see the notes after them.", "values": {"mean_surface_energy_J_per_m2": 0.27, "ionisation_energy_eV": [5.45, 5.16], "electron_affinity_eV": [4.98, 4.69], "ionisation_energy_hse06_eV": [5.57, 5.32], "electron_affinity_hse06_eV": [4.64, 4.39], "mean_tensile_surface_stress_averaged_over_directions_N_per_m": 0.2, "outer_atoms_move_out_from_slab_middle_A": [{"S": 0.02}, {"S": 0.02}]}, "structure": {"cell": {"a": 9.017, "b": 3.608, "c": 13.567, "beta": 90.47}, "sites": [["Ti", "1a", 0, 0, 0], ["Ti", "1a", 0.4836, 0, 0.6046], ["Ti", "1b", 0.1678, 0.5, 0.5123], ["Sn", "1a", 0.3626, 0, 0.2363], ["Sn", "1a", 0.8692, 0, 0.395], ["Sn", "1b", 0.2933, 0.5, 0.8833], ["Sn", "1b", 0.6754, 0.5, 0.1097], ["Sn", "1b", 0.7803, 0.5, 0.732], ["S", "1a", 0.0085, 0, 0.5702], ["S", "1a", 0.096, 0, 0.8392], ["S", "1a", 0.3367, 0, 0.4549], ["S", "1a", 0.4968, 0, 0.0524], ["S", "1a", 0.5858, 0, 0.7711], ["S", "1a", 0.8602, 0, 0.1613], ["S", "1b", 0.0624, 0.5, 0.3498], ["S", "1b", 0.1551, 0.5, 0.0605], ["S", "1b", 0.3165, 0.5, 0.6627], ["S", "1b", 0.5595, 0.5, 0.2803], ["S", "1b", 0.6454, 0.5, 0.551], ["S", "1b", 0.8229, 0.5, 0.948]], "relaxed_in": "r²SCAN+rVV10", "starting_structure": "a calculated one from the Materials Project", "slab": {"atoms": 40, "thickness_A": 27.1, "surface_cell": {"a": 3.61, "b": 9.02, "gamma": 90.0}}}, "ground_state": {"method": "r²SCAN+rVV10", "program": "dft", "energy_above_hull_meV_per_atom": 7, "magnetic_order": "none"}, "notes_on_the_results": {"notes": ["Those differ slightly, which adds to the error of any difference between the runs, and can by itself fail a check.", "Another cut of this face gives 0.26 J/m², as the mean of its two sides.", "The remaining notes are on the crystal's structure and ground state.", "In r²SCAN+rVV10, a gap as narrow as this crystal's is often half the real one, or less."]}, "run_times": {"this_property": ["The learned potential PET-OMat, first guess at the structure, which DFT may not use (20 atoms): 11 s on 4 vCPUs (Intel Xeon).", "The learned potential PET-OMat, screening and relaxations of candidate slabs, 3 runs (at most 128 atoms): from 2.2 min (1 face) to 7.8 min (14 faces) on 16 vCPUs (AMD EPYC), summing to 13 min.", "r²SCAN+rVV10 single point, 18 runs: from 14 s (20 atoms, 80 k-points) to 2.6 min (60 atoms, 60 k-points, cell with vacuum) on 16 vCPUs (AMD EPYC), summing to 19 min.", "r²SCAN+rVV10 single point, 5 runs (20 atoms): from 21 s (10 k-points, cell with vacuum) to 57 s (32 k-points, cell with vacuum) on 4 vCPUs, summing to 2.6 min.", "r²SCAN+rVV10 relaxation in a fixed cell, 2 runs (20 atoms, 21 k-points, cell with vacuum): 51 s (8 steps) and 73 s (7 steps) on 4 vCPUs.", "r²SCAN+rVV10 relaxation in a fixed cell, 8 runs (cell with vacuum): from 37 s (40 atoms, 21 k-points, 5 steps) to 3.0 min (60 atoms, 30 k-points, 8 steps) on 16 vCPUs, summing to 11 min.", "r²SCAN+rVV10 single point with band energies, 5 runs: from 12 s (20 atoms, 48 k-points, bands at 1 k-point) to 3.3 min (60 atoms, 60 k-points, bands at 21 k-points, cell with vacuum) on 16 vCPUs (AMD EPYC), summing to 8.2 min.", "r²SCAN+rVV10 single point with band energies (20 atoms, 36 k-points, bands at 1 k-point): 23 s on 4 vCPUs (AMD EPYC).", "HSE06 single point with band energies (20 atoms, 36 k-points, bands at 4 k-points): 31 s on 32 vCPUs (AMD EPYC).", "HSE06 single point (20 atoms, 36 k-points): 17 min on 32 vCPUs (Intel Xeon).", "HSE06 single point, 4 runs (cell with vacuum): from 32 s (20 atoms, 10 k-points) to 3.9 min (40 atoms, 12 k-points) on 16 vCPUs (AMD EPYC), summing to 8.4 min.", "Together these used 26 vCPU-hours.", "These runs were for 4 cuts of its faces together."]}}